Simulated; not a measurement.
{"material": "GaP₀.₃₁₂₅Sb₀.₆₈₇₅/Zn₀.₅Cd₀.₁₂₅Mg₀.₃₇₅Se on InP(110)", "family": "junctions between semiconductors of different families", "design": {"substrate": "InP", "face": "110", "first": "GaP0.3125Sb0.6875", "second": "Zn0.5Cd0.125Mg0.375Se"}, "junction": "GaP₀.₃₁₂₅Sb₀.₆₈₇₅/Zn₀.₅Cd₀.₁₂₅Mg₀.₃₇₅Se on InP(110)", "substrate": "InP", "face": "110", "method": "VASP 6.6.1. Each layer is strained to the substrate's lattice and relaxed in r²SCAN+rVV10. Its band edges are HSE06's, plus the shift that spin–orbit coupling gives the valence edge in r²SCAN. A superlattice of the two, relaxed in r²SCAN, lines them up. An alloy's conduction edge is the centre of its lowest unfolded valley. In the first layer, high levels have a lower weight in that centre, which falls to nothing between 1.2 and 1.6 eV above the mean energy of the lower half of the valley's weight. In both layers, the small cell gives only each valley's mean over its equivalent points, which is split as the same strain splits it in the parent crystals, by their HSE06 runs. A parent with no gap, or with no run under this sign of strain, takes a similar crystal's splitting. An alloy's valence edge comes from the centre of its cell's three top levels, split again by the standard three-band formula, with its parents' calculated splitting under this strain and the cell's own strength of spin–orbit coupling.", "check_against_measurements": {"summary": "Against 14 measured junctions between families, the barrier for holes missed by 0.38 eV on average and by up to 0.75. Ten have germanium or its tin alloy as one side, six of them from one laboratory, and all ten steps came out too large in size. Only two join a III–V to a II–VI, and both came out about 0.2 eV too small. The other two, with silicon and copper chloride, came out 0.6 eV too small, and silicon-rich layers were left out of these rules after that was seen. Ten were measured on (001), where the offset depends on the interface's make-up, and all were calculated on (110). Barriers for electrons missed by 0.34 on average, their changes were no better than predicting none, and the gaps weren't scored.", "properties": {"barrier for holes": {"bar": "missed, with values 0.38 eV off on average against a bar of 0.34, though its error in a change is 0.17 where predicting no change has 0.49", "least_change_taken_as_resolved": "0.65 eV"}}, "failed": {"barrier for electrons": "an error in a change of 0.34 eV, against a bar of 0.17 and 0.33 for predicting no change"}}, "limits": "The atoms are at rest and the interfaces abrupt. Each layer is taken as coherent and uniform, whether or not it could be grown so. This method's gaps are mostly too small, by up to about 0.3 eV in cubic III–V compounds, 0.5 in cubic II–VI ones and 0.9 in ZnO, so it can close a narrow gap that is really open. Real interfaces between families mix and dope each other, which is left out. Against the centre of the top levels in cells of 256 atoms, in r²SCAN without spin–orbit coupling, an alloy's valence edge was mostly within 0.04 eV, but up to 0.12 too low in alloys of very unlike anions, whose highest, partly localised level lay up to 0.18 above it. The small cell also mixes the valleys, so the conduction edge can lie 0.3 eV or more above the cell's lowest level, and is then uncertain by about 0.1. The check against measurements was made without the lower weight of high levels or the parents' splitting of the valleys, so it doesn't test those steps.", "definition": "A barrier is the step in energy that a carrier meets in passing from the first layer into the second, as the mean of the superlattice's two interfaces. For electrons it is the second layer's conduction edge less the first's, and for holes the first layer's valence edge less the second's.", "barriers_eV": {"HSE06": {"electrons": -0.287, "holes": 1.696}, "HSE06 with spin–orbit coupling": {"electrons": -0.287, "holes": 1.786}}, "alignment_as_calculated": "of type II, with electrons in the second layer and holes in the first, whose edges lie 0.64 eV apart (within the method's error of touching), though its smaller barrier is near enough to zero for the method's error to change the type", "first_layer": {"material": "GaP0.3125Sb0.6875", "cell": "one special quasirandom structure of 32 atoms", "unstrained_a_by_Vegards_law_A": 5.898, "mean_strain_in_plane_percent": -0.22, "strain_along_growth_axis_percent": 0.17, "mean_tensile_stress_in_plane_GPa": -0.3, "mean_bond_lengths_A": {"Ga–P": 2.42, "Ga–Sb": 2.617}, "band_gap_eV": {"HSE06": 1.101, "HSE06 with spin–orbit coupling": 0.924}, "HSE06_valleys_above_conduction_edge_eV": {"Γ": [0.0], "L": [0.11, 0.11, 0.07, 0.07], "Δ": [0.32, 0.32, 0.3], "X": [0.39, 0.39, 0.37]}, "splitting_of_top_two_valence_bands_from_its_parents_under_this_strain_eV": 0.018, "small_cells_own_highest_level_above_the_valence_edge_eV": 0.037, "structure_before_relaxing": {"cell_A": [[8.323, 0.0, 0.0], [0.0, 11.77, 0.0], [0.0, 0.0, 8.352]], "symbols": ["Ga", "P", "Ga", "P", "Ga", "Sb", "Ga", "Sb", "Ga", "Sb", "Ga", "Sb", "Ga", "Sb", "Ga", "Sb", "Ga", "Sb", "Ga", "P", "Ga", "Sb", "Ga", "P", "Ga", "P", "Ga", "Sb", "Ga", "Sb", "Ga", "Sb"], "positions_A": [[0.0, 0.0, 1.044], [0.0, 1.471, 3.132], [2.081, 2.942, 3.132], [2.081, 4.414, 1.044], [0.0, 0.0, 5.22], [0.0, 1.471, 7.308], [2.081, 2.942, 7.308], [2.081, 4.414, 5.22], [0.0, 5.885, 1.044], [0.0, 7.356, 3.132], [2.081, 8.828, 3.132], [2.081, 10.299, 1.044], [0.0, 5.885, 5.22], [0.0, 7.356, 7.308], [2.081, 8.828, 7.308], [2.081, 10.299, 5.22], [4.161, 0.0, 1.044], [4.161, 1.471, 3.132], [6.242, 2.942, 3.132], [6.242, 4.414, 1.044], [4.161, 0.0, 5.22], [4.161, 1.471, 7.308], [6.242, 2.942, 7.308], [6.242, 4.414, 5.22], [4.161, 5.885, 1.044], [4.161, 7.356, 3.132], [6.242, 8.828, 3.132], [6.242, 10.299, 1.044], [4.161, 5.885, 5.22], [4.161, 7.356, 7.308], [6.242, 8.828, 7.308], [6.242, 10.299, 5.22]]}, "structure_after_relaxing": {"cell_A": [[8.323, 0.0, 0.0], [0.0, 11.77, 0.0], [0.0, 0.0, 8.355]], "symbols": ["Ga", "P", "Ga", "P", "Ga", "Sb", "Ga", "Sb", "Ga", "Sb", "Ga", "Sb", "Ga", "Sb", "Ga", "Sb", "Ga", "Sb", "Ga", "P", "Ga", "Sb", "Ga", "P", "Ga", "P", "Ga", "Sb", "Ga", "Sb", "Ga", "Sb"], "positions_A": [[-0.02, 0.134, 1.213], [-0.028, 1.603, 3.099], [1.942, 2.958, 3.008], [2.074, 4.418, 1.113], [0.002, 0.169, 5.035], [-0.016, 1.572, 7.327], [2.092, 3.105, 7.482], [2.077, 4.41, 5.197], [-0.006, 5.664, 1.067], [-0.013, 7.257, 3.118], [2.248, 8.624, 3.134], [2.075, 10.285, 1.096], [-0.153, 5.762, 5.216], [-0.024, 7.237, 7.337], [2.059, 8.793, 7.303], [2.077, 10.296, 5.162], [4.179, 0.03, 1.043], [4.168, 1.58, 3.105], [6.353, 3.055, 3.118], [6.25, 4.412, 1.086], [4.156, 0.077, 5.219], [4.182, 1.588, 7.337], [6.234, 3.195, 7.317], [6.238, 4.404, 5.174], [4.176, 5.748, 1.184], [4.198, 7.213, 3.111], [6.095, 8.66, 3.108], [6.251, 10.296, 1.1], [4.301, 5.838, 5.07], [4.19, 7.255, 7.32], [6.268, 8.838, 7.326], [6.246, 10.304, 5.161]]}}, "second_layer": {"material": "Zn0.5Cd0.125Mg0.375Se", "cell": "one special quasirandom structure of 32 atoms", "unstrained_a_by_Vegards_law_A": 5.813, "mean_strain_in_plane_percent": 1.24, "strain_along_growth_axis_percent": -0.99, "mean_tensile_stress_in_plane_GPa": 1.3, "mean_bond_lengths_A": {"Cd–Se": 2.645, "Mg–Se": 2.572, "Zn–Se": 2.473}, "band_gap_eV": {"HSE06": 2.509, "HSE06 with spin–orbit coupling": 2.422}, "HSE06_valleys_above_conduction_edge_eV": {"Γ": [0.0], "L": [1.36, 1.36, 1.49, 1.49], "X": [1.38, 1.38, 1.38], "Δ": [1.53, 1.53, 1.54]}, "splitting_of_top_two_valence_bands_from_its_parents_under_this_strain_eV": 0.092, "small_cells_own_highest_level_above_the_valence_edge_eV": 0.014, "structure_before_relaxing": {"cell_A": [[8.323, 0.0, 0.0], [0.0, 11.77, 0.0], [0.0, 0.0, 8.16]], "symbols": ["Zn", "Se", "Zn", "Se", "Zn", "Se", "Zn", "Se", "Zn", "Se", "Zn", "Se", "Cd", "Se", "Mg", "Se", "Zn", "Se", "Zn", "Se", "Cd", "Se", "Mg", "Se", "Mg", "Se", "Mg", "Se", "Mg", "Se", "Mg", "Se"], "positions_A": [[0.0, 0.0, 1.02], [0.0, 1.471, 3.06], [2.081, 2.942, 3.06], [2.081, 4.414, 1.02], [0.0, 0.0, 5.1], [0.0, 1.471, 7.14], [2.081, 2.942, 7.14], [2.081, 4.414, 5.1], [0.0, 5.885, 1.02], [0.0, 7.356, 3.06], [2.081, 8.828, 3.06], [2.081, 10.299, 1.02], [0.0, 5.885, 5.1], [0.0, 7.356, 7.14], [2.081, 8.828, 7.14], [2.081, 10.299, 5.1], [4.161, 0.0, 1.02], [4.161, 1.471, 3.06], [6.242, 2.942, 3.06], [6.242, 4.414, 1.02], [4.161, 0.0, 5.1], [4.161, 1.471, 7.14], [6.242, 2.942, 7.14], [6.242, 4.414, 5.1], [4.161, 5.885, 1.02], [4.161, 7.356, 3.06], [6.242, 8.828, 3.06], [6.242, 10.299, 1.02], [4.161, 5.885, 5.1], [4.161, 7.356, 7.14], [6.242, 8.828, 7.14], [6.242, 10.299, 5.1]]}, "structure_after_relaxing": {"cell_A": [[8.323, 0.0, 0.0], [0.0, 11.77, 0.0], [0.0, 0.0, 8.139]], "symbols": ["Zn", "Se", "Zn", "Se", "Zn", "Se", "Zn", "Se", "Zn", "Se", "Zn", "Se", "Cd", "Se", "Mg", "Se", "Zn", "Se", "Zn", "Se", "Cd", "Se", "Mg", "Se", "Mg", "Se", "Mg", "Se", "Mg", "Se", "Mg", "Se"], "positions_A": [[0.031, 0.044, 1.044], [0.003, 1.482, 3.057], [2.048, 2.901, 3.02], [2.007, 4.346, 1.012], [0.031, 0.009, 5.055], [0.078, 1.397, 7.112], [2.052, 2.868, 7.154], [2.121, 4.236, 5.091], [0.031, 5.83, 1.041], [0.057, 7.404, 2.932], [2.054, 8.861, 3.006], [2.087, 10.404, 1.081], [0.015, 5.832, 5.06], [-0.007, 7.333, 7.24], [2.077, 8.829, 7.175], [1.969, 10.256, 5.032], [4.132, 0.053, 1.045], [4.161, 1.593, 2.946], [6.275, 2.907, 3.023], [6.325, 4.42, 1.081], [4.133, 0.012, 5.058], [4.104, 1.518, 7.228], [6.291, 2.885, 7.161], [6.178, 4.308, 5.032], [4.146, 5.818, 1.044], [4.088, 7.442, 3.037], [6.246, 8.874, 2.999], [6.235, 10.493, 1.019], [4.122, 5.857, 5.057], [4.173, 7.357, 7.131], [6.25, 8.873, 7.174], [6.358, 10.34, 5.084]]}}, "superlattice_before_relaxing": {"cell_A": [[8.323, 0.0, 0.0], [0.0, 11.77, 0.0], [0.0, 0.0, 32.99]], "symbols": ["Ga", "P", "Ga", "P", "Ga", "Sb", "Ga", "Sb", "Ga", "Sb", "Ga", "Sb", "Ga", "Sb", "Ga", "Sb", "Ga", "Sb", "Ga", "P", "Ga", "Sb", "Ga", "P", "Ga", "P", "Ga", "Sb", "Ga", "Sb", "Ga", "Sb", "Ga", "P", "Ga", "P", "Ga", "Sb", "Ga", "Sb", "Ga", "Sb", "Ga", "Sb", "Ga", "Sb", "Ga", "Sb", "Ga", "Sb", "Ga", "P", "Ga", "Sb", "Ga", "P", "Ga", "P", "Ga", "Sb", "Ga", "Sb", "Ga", "Sb", "Zn", "Se", "Zn", "Se", "Zn", "Se", "Zn", "Se", "Zn", "Se", "Zn", "Se", "Cd", "Se", "Mg", "Se", "Zn", "Se", "Zn", "Se", "Cd", "Se", "Mg", "Se", "Mg", "Se", "Mg", "Se", "Mg", "Se", "Mg", "Se", "Zn", "Se", "Zn", "Se", "Zn", "Se", "Zn", "Se", "Zn", "Se", "Zn", "Se", "Cd", "Se", "Mg", "Se", "Zn", "Se", "Zn", "Se", "Cd", "Se", "Mg", "Se", "Mg", "Se", "Mg", "Se", "Mg", "Se", "Mg", "Se"], "positions_A": [[8.302, 0.134, 1.213], [8.295, 1.603, 3.099], [1.942, 2.958, 3.008], [2.074, 4.418, 1.113], [0.002, 0.169, 5.035], [8.306, 1.572, 7.327], [2.092, 3.105, 7.482], [2.077, 4.41, 5.197], [8.316, 5.664, 1.067], [8.309, 7.257, 3.118], [2.248, 8.624, 3.134], [2.075, 10.285, 1.096], [8.17, 5.762, 5.216], [8.298, 7.237, 7.337], [2.059, 8.793, 7.303], [2.077, 10.296, 5.162], [4.179, 0.03, 1.043], [4.168, 1.58, 3.105], [6.353, 3.055, 3.118], [6.25, 4.412, 1.086], [4.156, 0.077, 5.219], [4.182, 1.588, 7.337], [6.234, 3.195, 7.317], [6.238, 4.404, 5.174], [4.176, 5.748, 1.184], [4.198, 7.213, 3.111], [6.095, 8.66, 3.108], [6.251, 10.296, 1.1], [4.301, 5.838, 5.07], [4.19, 7.255, 7.32], [6.268, 8.838, 7.326], [6.246, 10.304, 5.161], [8.302, 0.134, 9.568], [8.295, 1.603, 11.454], [1.942, 2.958, 11.364], [2.074, 4.418, 9.468], [0.002, 0.169, 13.39], [8.306, 1.572, 15.682], [2.092, 3.105, 15.837], [2.077, 4.41, 13.553], [8.316, 5.664, 9.422], [8.309, 7.257, 11.474], [2.248, 8.624, 11.49], [2.075, 10.285, 9.452], [8.17, 5.762, 13.571], [8.298, 7.237, 15.693], [2.059, 8.793, 15.658], [2.077, 10.296, 13.517], [4.179, 0.03, 9.398], [4.168, 1.58, 11.461], [6.353, 3.055, 11.473], [6.25, 4.412, 9.442], [4.156, 0.077, 13.574], [4.182, 1.588, 15.692], [6.234, 3.195, 15.673], [6.238, 4.404, 13.529], [4.176, 5.748, 9.54], [4.198, 7.213, 11.467], [6.095, 8.66, 11.464], [6.251, 10.296, 9.456], [4.301, 5.838, 13.425], [4.19, 7.255, 15.675], [6.268, 8.838, 15.682], [6.246, 10.304, 13.517], [0.031, 0.044, 17.755], [0.003, 1.482, 19.768], [2.048, 2.901, 19.731], [2.007, 4.346, 17.723], [0.031, 0.009, 21.766], [0.078, 1.397, 23.823], [2.052, 2.868, 23.864], [2.121, 4.236, 21.802], [0.031, 5.83, 17.752], [0.057, 7.404, 19.643], [2.054, 8.861, 19.717], [2.087, 10.404, 17.791], [0.015, 5.832, 21.771], [8.316, 7.333, 23.95], [2.077, 8.829, 23.886], [1.969, 10.256, 21.742], [4.132, 0.053, 17.756], [4.161, 1.593, 19.657], [6.275, 2.907, 19.734], [6.325, 4.42, 17.792], [4.133, 0.012, 21.769], [4.104, 1.518, 23.938], [6.291, 2.885, 23.871], [6.178, 4.308, 21.743], [4.146, 5.818, 17.754], [4.088, 7.442, 19.748], [6.246, 8.874, 19.709], [6.235, 10.493, 17.73], [4.122, 5.857, 21.768], [4.173, 7.357, 23.842], [6.25, 8.873, 23.885], [6.358, 10.34, 21.795], [0.031, 0.044, 25.894], [0.003, 1.482, 27.907], [2.048, 2.901, 27.87], [2.007, 4.346, 25.862], [0.031, 0.009, 29.905], [0.078, 1.397, 31.963], [2.052, 2.868, 32.004], [2.121, 4.236, 29.942], [0.031, 5.83, 25.891], [0.057, 7.404, 27.782], [2.054, 8.861, 27.857], [2.087, 10.404, 25.931], [0.015, 5.832, 29.911], [8.316, 7.333, 32.09], [2.077, 8.829, 32.025], [1.969, 10.256, 29.882], [4.132, 0.053, 25.895], [4.161, 1.593, 27.796], [6.275, 2.907, 27.873], [6.325, 4.42, 25.931], [4.133, 0.012, 29.908], [4.104, 1.518, 32.078], [6.291, 2.885, 32.011], [6.178, 4.308, 29.882], [4.146, 5.818, 25.894], [4.088, 7.442, 27.887], [6.246, 8.874, 27.849], [6.235, 10.493, 25.869], [4.122, 5.857, 29.907], [4.173, 7.357, 31.981], [6.25, 8.873, 32.024], [6.358, 10.34, 29.935]]}, "superlattice_after_relaxing": {"cell_A": [[8.323, 0.0, 0.0], [0.0, 11.77, 0.0], [0.0, 0.0, 32.99]], "symbols": ["Ga", "P", "Ga", "P", "Ga", "Sb", "Ga", "Sb", "Ga", "Sb", "Ga", "Sb", "Ga", "Sb", "Ga", "Sb", "Ga", "Sb", "Ga", "P", "Ga", "Sb", "Ga", "P", "Ga", "P", "Ga", "Sb", "Ga", "Sb", "Ga", "Sb", "Ga", "P", "Ga", "P", "Ga", "Sb", "Ga", "Sb", "Ga", "Sb", "Ga", "Sb", "Ga", "Sb", "Ga", "Sb", "Ga", "Sb", "Ga", "P", "Ga", "Sb", "Ga", "P", "Ga", "P", "Ga", "Sb", "Ga", "Sb", "Ga", "Sb", "Zn", "Se", "Zn", "Se", "Zn", "Se", "Zn", "Se", "Zn", "Se", "Zn", "Se", "Cd", "Se", "Mg", "Se", "Zn", "Se", "Zn", "Se", "Cd", "Se", "Mg", "Se", "Mg", "Se", "Mg", "Se", "Mg", "Se", "Mg", "Se", "Zn", "Se", "Zn", "Se", "Zn", "Se", "Zn", "Se", "Zn", "Se", "Zn", "Se", "Cd", "Se", "Mg", "Se", "Zn", "Se", "Zn", "Se", "Cd", "Se", "Mg", "Se", "Mg", "Se", "Mg", "Se", "Mg", "Se", "Mg", "Se"], "positions_A": [[8.313, 0.177, 1.262], [8.288, 1.725, 3.084], [1.94, 3.073, 3.007], [2.062, 4.449, 1.061], [0.001, 0.271, 5.0], [8.305, 1.688, 7.283], [2.087, 3.226, 7.452], [2.072, 4.548, 5.177], [8.317, 5.706, 1.106], [8.307, 7.418, 3.065], [2.252, 8.782, 3.107], [2.071, 10.372, 1.029], [8.169, 5.916, 5.175], [8.3, 7.378, 7.315], [2.06, 8.932, 7.316], [2.078, 10.411, 5.164], [4.161, 0.112, 1.059], [4.177, 1.711, 3.089], [6.357, 3.197, 3.197], [6.248, 4.477, 1.184], [4.156, 0.192, 5.194], [4.183, 1.712, 7.312], [6.238, 3.319, 7.319], [6.241, 4.549, 5.209], [4.163, 5.758, 1.258], [4.191, 7.349, 3.077], [6.08, 8.834, 3.032], [6.248, 10.389, 0.95], [4.299, 5.976, 5.047], [4.189, 7.396, 7.293], [6.27, 8.977, 7.322], [6.241, 10.415, 5.138], [8.305, 0.266, 9.527], [8.302, 1.75, 11.394], [1.946, 3.113, 11.339], [2.075, 4.549, 9.432], [0.006, 0.285, 13.282], [8.299, 1.529, 15.608], [2.078, 3.037, 15.668], [2.079, 4.564, 13.543], [8.319, 5.799, 9.398], [8.312, 7.368, 11.473], [2.251, 8.734, 11.504], [2.076, 10.414, 9.471], [8.169, 5.933, 13.623], [8.29, 7.393, 15.78], [2.074, 8.916, 15.652], [2.074, 10.43, 13.514], [4.175, 0.167, 9.389], [4.17, 1.727, 11.449], [6.36, 3.199, 11.434], [6.254, 4.547, 9.417], [4.158, 0.202, 13.546], [4.193, 1.57, 15.744], [6.248, 3.141, 15.46], [6.247, 4.546, 13.487], [4.178, 5.875, 9.492], [4.199, 7.328, 11.421], [6.096, 8.772, 11.469], [6.249, 10.428, 9.463], [4.31, 6.004, 13.403], [4.206, 7.412, 15.633], [6.258, 9.002, 15.695], [6.255, 10.441, 13.505], [0.01, -0.039, 17.709], [0.004, 1.347, 19.783], [2.051, 2.746, 19.777], [2.007, 4.3, 17.837], [0.029, -0.088, 21.798], [0.068, 1.3, 23.86], [2.053, 2.765, 23.907], [2.134, 4.107, 21.837], [0.016, 5.783, 17.789], [0.061, 7.286, 19.734], [2.052, 8.742, 19.723], [2.085, 10.279, 17.767], [0.02, 5.684, 21.825], [8.32, 7.213, 23.974], [2.067, 8.716, 23.868], [1.967, 10.157, 21.741], [4.156, -0.054, 17.748], [4.159, 1.446, 19.695], [6.273, 2.753, 19.671], [6.324, 4.317, 17.722], [4.141, -0.105, 21.824], [4.106, 1.416, 23.975], [6.279, 2.784, 23.861], [6.179, 4.171, 21.697], [4.158, 5.732, 17.841], [4.091, 7.333, 19.835], [6.257, 8.718, 19.758], [6.242, 10.344, 17.775], [4.134, 5.72, 21.825], [4.168, 7.241, 23.883], [6.259, 8.737, 23.877], [6.364, 10.227, 21.81], [0.025, -0.082, 25.918], [0.0, 1.353, 27.942], [2.053, 2.757, 27.88], [2.013, 4.243, 25.901], [0.029, -0.054, 30.004], [0.079, 1.444, 32.054], [2.058, 2.991, 32.182], [2.133, 4.095, 29.939], [0.026, 5.714, 25.914], [0.056, 7.307, 27.786], [2.055, 8.768, 27.852], [2.088, 10.283, 25.912], [0.02, 5.637, 29.825], [8.318, 7.101, 32.025], [2.06, 8.609, 31.899], [1.962, 10.166, 29.87], [4.137, -0.077, 25.911], [4.163, 1.453, 27.811], [6.27, 2.771, 27.87], [6.31, 4.31, 25.938], [4.134, -0.081, 29.961], [4.088, 1.551, 32.051], [6.265, 2.926, 32.151], [6.175, 4.158, 29.889], [4.14, 5.734, 25.952], [4.095, 7.338, 27.972], [6.25, 8.771, 27.845], [6.235, 10.36, 25.855], [4.128, 5.679, 29.943], [4.157, 7.099, 32.093], [6.255, 8.599, 31.869], [6.361, 10.243, 29.918]]}, "run_times": ["r²SCAN+rVV10 relaxation of a strained layer in VASP, 2 runs (32 atoms): 2,540 to 2,627 s each on 16 vCPUs (AMD EPYC, Intel Xeon).", "r²SCAN and HSE06 levels of a strained layer in VASP, 2 runs (32 atoms): 1,824 to 2,808 s each on 16 vCPUs (AMD EPYC).", "r²SCAN levels of a strained layer, without and with spin–orbit coupling, in VASP, 2 runs (32 atoms): 478 to 924 s each on 16 vCPUs (AMD EPYC).", "r²SCAN relaxation of the superlattice in VASP (128 atoms): 3,484 s on 60 vCPUs (Intel Xeon)."]}